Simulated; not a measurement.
{"formula": "Cs2CaHgSb2", "space_group": "Ibam", "property": "orbital make-up of the electronic states", "method": {"name": "r²SCAN+rVV10, with Löwdin's projections of the states", "program": "our DFT code", "known_error": "In our tests on 61 crystals, our DFT code and VASP agreed within 0.05 eV on a centre and 1 point on a share nine times in ten, but another choice of orbitals often changes a share by 10 to 60% of itself, and typically moves a centre by 0.1 eV, or by 0.3 for an early metal's d and 0.7 for a metal's p."}, "notes": ["Our DFT code projects the states on free atoms' orbitals, made orthogonal by Löwdin's method, and our own script averages over energy, so counts and shares are approximate.", "A shell's centre is the mean energy of the middle 80% of its filled states, over all its element's atoms, and its marks are the means around their 10% and 90% points. Its count includes its share of the bonds, so a formally empty shell has one too.", "Energies are from the valence-band top, and states are counted down to −17 eV. A shell may have gaps between its marks, so its centre is a mean and needn't be a level. Weight in a distant band can pull a mark far out, and the centre too.", "The shares of the highest filled and the lowest empty state are means over any states that are degenerate with them. Those within 0.3 eV can differ, since a flatter band nearby can outweigh that state.", "The empty d shell of Ca is projected on for the shares, and not for the counts.", "The empty d shell of Cs isn't projected on, so the other atoms' shares take in part of that weight.", "The d shell of Ca is wide enough to take in part of the neighbours' states, so its weight in the filled states can be too high.", "These states are calculated without spin–orbit coupling, which would split Cs 5p, Hg 5d and Sb 5p.", "The remaining notes are on the crystal's structure and ground state.", "Without spin–orbit coupling, a narrow gap in r²SCAN+rVV10 of a compound of Sb, Te, Hg or Tl can be too wide as well as too narrow.", "With spin–orbit coupling a gap in r²SCAN+rVV10 is usually too narrow, so it needn't be nearer the real one than the gap without."], "caution": "Some of these results are doubtful; see the notes after them.", "structure": {"cell": {"a": 7.201, "b": 17.469, "c": 7.432}, "sites": [["Cs", "8j", 0.2366, 0.3236, 0], ["Ca", "4a", 0, 0, 0.25], ["Hg", "4b", 0.5, 0, 0.25], ["Sb", "8j", 0.2365, 0.5939, 0]], "relaxed_in": "r²SCAN+rVV10", "starting_structure": "a calculated one from the Alexandria database"}, "values": {"filled_shells": {"Cs 5p": {"electrons_per_atom": 6.0, "centre_eV": -9.41, "lower_mark_eV": -9.7, "upper_mark_eV": -8.9}, "Hg 5d": {"electrons_per_atom": 10.0, "centre_eV": -6.57, "lower_mark_eV": -7.2, "upper_mark_eV": -6.3}, "Sb 5s": {"electrons_per_atom": 1.8, "centre_eV": -8.14, "lower_mark_eV": -9.4, "upper_mark_eV": -5.4}, "Sb 5p": {"electrons_per_atom": 4.6, "centre_eV": -1.02, "lower_mark_eV": -3.4, "upper_mark_eV": -0.2}}, "shares_within_0.3_eV_of_the_valence_band_top_percent": {"Sb 5p": 80, "Ca 3d": 10, "Hg 5d": 3, "the rest": 7}, "shares_within_0.3_eV_of_the_conduction_band_bottom_percent": {"Sb 5p": 28, "Ca 3d": 19, "the rest": 53}, "shares_of_the_highest_filled_state_percent": {"Sb 5p": 88, "Hg 5d": 3, "the rest": 9}, "shares_of_the_lowest_empty_state_percent": {"Sb 5p": 22, "Ca 3d": 19, "the rest": 59}}, "ground_state": {"method": "r²SCAN+rVV10", "program": "our DFT code", "energy_above_hull_meV_per_atom": 35, "magnetic_order": "none"}, "notes_on_the_results": {"notes": ["The highest energy at which Cs 5p holds most of the states is −9.18 eV, and the next band begins 0.35 eV above that.", "The rest of the states lies in shells that aren't named, such as most elements' outer s, or in no orbital, as between the atoms. At the conduction-band bottom it is so large that the named shells are a poor description. Most metals' empty p shells aren't projected on, so their neighbours' counts and shares take in part of that weight."]}, "run_times": {"this_property": ["Our DFT code, r²SCAN+rVV10 single point with density of states, 2 runs (12 atoms, 5×5×5 k-mesh, 9×9×9 k-mesh for the density of states): 65 to 70 s each on 16 vCPUs (Intel Xeon).", "Of these, the runs added for the analysis of the shells (methods run: r²SCAN+rVV10) used 19 vCPU-minutes.", "Of these, the runs added for the analysis of the band edges (methods run: r²SCAN+rVV10) used 17 vCPU-minutes.", "A calculation may also rest on runs that weren't added for it."]}}